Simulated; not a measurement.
{"formula": "K3Ge2Nb3O13", "space_group": "P-62m", "property": "spin–orbit splittings at the band edges", "method": {"name": "r²SCAN with spin–orbit coupling", "program": "dft", "known_error": "In our tests on 11 semiconductors with no atom heavier than tellurium, r²SCAN's split-off energies were typically 5% under the measured ones (in Carrier and Wei, arXiv:cond-mat/0403409), while its gaps are usually too narrow, and its spin splittings have had only one test against measurement (Sakano et al., arXiv:1205.3005)."}, "notes": ["The bands, and so the gap, were made self-consistent with spin–orbit coupling, with no atom moved.", "The remaining notes are on the crystal's structure and ground state.", "In a wide-gap oxide of Ti, V, Nb, Ta, Mo or W, the gap in r²SCAN is typically 0 to 15% below the measured edge of absorption, by our tests."], "caution": "Some of these results are doubtful; see the notes after them.", "structure": {"cell": {"a": 9.283, "c": 7.752}, "sites": [["K", "3f", 0.3975, 0, 0], ["K", "3g", 0.3924, 0, 0.5], ["Ge", "4h", "1/3", "2/3", 0.2262], ["Nb", "6i", 0.7686, 0, 0.2501], ["O", "2c", "1/3", "2/3", 0], ["O", "3f", 0.7202, 0, 0], ["O", "3g", 0.7945, 0, 0.5], ["O", "6i", 0.1732, 0, 0.2199], ["O", "12l", 0.1771, 0.7033, 0.2914]], "relaxed_in": "r²SCAN", "starting_structure": "a calculated one from the Materials Project"}, "values": {"r²SCAN_gap_without_the_coupling_eV": 3.01, "r²SCAN_gap_with_the_coupling_eV": 3.01, "valence_top_at": "Γ", "conduction_bottom_at": "Γ", "valence_spin_splitting_meV": 0, "valence_spin_splitting_coefficient_α_eV_Å": "under 0.05", "conduction_spin_splitting_meV": 0, "conduction_spin_splitting_coefficient_α_eV_Å": "under 0.05"}, "ground_state": {"method": "r²SCAN", "program": "dft", "energy_above_hull_meV_per_atom": 28, "magnetic_order": "none"}, "notes_on_the_results": {"notes": ["Without the coupling, the conduction edge at Γ has three levels within 183 meV. With it, the second pair of levels there lies 149 meV higher than the first, and the third 219 meV higher. The closest fit to one threefold level has a split-off energy of 87 meV, with the reverse of the coupling's sign in p orbitals. That doesn't count as a value, since unrelated levels can fit an energy so far under their spread by chance.", "Without the coupling, the valence edge isn't a threefold level that lies clear of the other bands, so it gets no split-off energy.", "Spins at the valence edge: the band's two branches lie within 1 meV of each other. Near Γ they have no splitting that is linear in k, or one with a coefficient under 0.05 eV Å.", "Spins at the conduction edge: the band's two branches lie within 1 meV of each other. Near Γ they have no splitting that is linear in k, or one with a coefficient under 0.05 eV Å."]}, "run_times": {"this_property": ["r²SCAN+SOC single point with band energies (42 atoms, 3×3×3 k-mesh, with a search for the band edges over many further k-points): 2.3 min on 16 vCPUs (AMD EPYC)."]}}